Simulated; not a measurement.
{"formula": "CrSe2", "space_group": "P-3m1", "property": "vacancy", "of": {"defect": "Cr vacancy", "charge": 0}, "method": {"name": "r²SCAN+rVV10 supercell, relaxed in a fixed cell", "program": "dft", "known_error": "In 25 pure metals the vacancy's energy was 0.3 eV from the measured one on average and up to 1.1 eV off; no alloy or metallic compound was checked, and of magnetic compounds only two oxides, whose O vacancies were 0.3 and 0.9 eV too high."}, "notes": ["It is in a ferromagnetic supercell of 54 atoms that repeats every 10.5 Å.", "In the compound the chemical potential of Cr is at most its element's, and wherever it is lower, the vacancy costs less by as much.", "The remaining notes are on the crystal's structure and ground state.", "Without a U, r²SCAN+rVV10 can turn an insulating sulfide or selenide with moments into a metal, as r²SCAN did GaV₄S₈ in our tests, though most such metals had no gap in HSE06 either.", "r²SCAN+rVV10 can give a metal moments that are too large, or that the real one lacks, and can choose the wrong order.", "r²SCAN's large moments on Cr made several metals' volumes over 5% too large in our tests."], "caution": "Some of these results are doubtful; see the notes after them.", "values": {"formation_energy_with_its_atom_put_in_its_element_eV": 4.26, "the_same_with_no_atom_moved_eV": 4.4, "element_as": "antiferromagnetic bcc Cr (space group Im-3m)", "change_of_net_moment_muB": -4.8}, "structure": {"cell": {"a": 3.516, "c": 5.675}, "sites": [["Cr", "1a", 0, 0, 0], ["Se", "2d", "1/3", "2/3", 0.2527]], "relaxed_in": "r²SCAN+rVV10", "starting_structure": "a calculated one from the Materials Project"}, "ground_state": {"method": "r²SCAN+rVV10", "program": "dft", "energy_above_hull_meV_per_atom": 43, "magnetic_order": "ferromagnetic"}, "notes_on_the_results": {"notes": ["Relaxing moves the nearest atoms: 6 Se by 0.04 Å inwards.", "A learned potential (PET-OMat) finds the crystal itself ready to distort, which may be its own error, so DFT started from the undistorted crystal. Other minima weren't looked for, and one may be lower."]}, "run_times": {"this_property": ["The learned potential PET-OMat, relaxations of a supercell with a vacancy (53 atoms, 1 defect position): 29 s on 16 vCPUs (AMD EPYC).", "r²SCAN+rVV10 relaxation in a fixed cell, 2 runs (18 k-points, spin-polarised, 4 steps): 34 s (53 atoms) and 51 s (54 atoms) on 16 vCPUs (AMD EPYC).", "r²SCAN+rVV10 single point, 3 runs (spin-polarised): from 32 s (53 atoms, 18 k-points) to 99 s (53 atoms, 144 k-points) on 16 vCPUs (AMD EPYC), summing to 2.9 min.", "r²SCAN+rVV10 single point (3 atoms, 324 k-points, spin-polarised): 20 s on 4 vCPUs (AMD EPYC).", "Together these used 78 vCPU-minutes.", "Its runs, timed or not, include those on the perfect crystal, but not any shared ones behind its element's energy."]}}